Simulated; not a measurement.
{"formula": "Y4P2Se", "space_group": "R-3m", "property": "magnetic ground state among collinear orders", "method": {"name": "r²SCAN+rVV10", "program": "dft", "known_error": "On metals with no moment on V to Ni or in an f shell in our tests, it told rightly whether a magnet has a net moment or is an antiferromagnet in 4 of 7, gave moments to 7 of 18 that have no magnetic order, and made weak magnets' moments several times too large. Its competing phases and elements may have used any of our builds. Put on one zero, their energies agreed within 0.13 meV per atom in nine of ten, but about one magnetic run in fifty ended in another state."}, "notes": ["The moments are spins alone, and a site's is that within a sphere whose radius is about 0.4 of its atom's shortest bond.", "A label such as Y1 counts that element's sites, in the structure's order.", "r²SCAN+rVV10 can give a metal moments that are too large, or that the real one lacks, and can choose the wrong order."], "caution": "Some of these results are doubtful; see the notes after them.", "structure": {"cell": {"a": 3.962, "c": 38.862}, "sites": [["Y", "6c", 0, 0, 0.1273], ["Y", "6c", 0, 0, 0.2864], ["P", "6c", 0, 0, 0.4199], ["Se", "3a", 0, 0, 0]], "relaxed_in": "r²SCAN+rVV10", "starting_structure": "a calculated one from the Alexandria database"}, "values": {"magnetic_order": "antiferromagnetic", "kind_of_order_is_decided_in_this_method": true, "net_moment_μB_per_formula_unit": 0.0, "site_moments_μB": {"Y1": [0.1, -0.1]}, "list_of_orders": [{"order": "the ground state's order (spins opposed in all of the Y1–Y1 pairs at 3.78 Å and none at 9.97 Å)", "energy_meV_per_magnetic_atom": -22}, {"order": "spins opposed in all of the Y1–Y1 pairs at 3.78 Å and all at 9.97 Å", "energy_meV_per_magnetic_atom": -21}, {"order": "parallel spins", "energy_meV_per_magnetic_atom": 0}, {"order": "spins opposed in none of the Y1–Y1 pairs at 3.78 Å and all at 9.97 Å", "energy_meV_per_magnetic_atom": 0.2}]}, "ground_state": {"method": "r²SCAN+rVV10", "program": "dft", "energy_above_hull_meV_per_atom": 41}, "notes_on_the_results": {"notes": ["By their coarse meshes of k-points, the list's energies can be several meV off.", "Spins are opposed in all of the Y1–Y1 pairs at 3.82 Å and in none at 3.96 Å. The spins form (001) layers 3.1 to 9.9 Å apart, two up and two down.", "This is the lowest state found from nine collinear starts. The list's distances and energies, per magnetic atom, are from rougher runs with fewer k-points, on the structure relaxed from parallel spins. With the two compared states relaxed and with the full k-points, this state lies 28 meV per magnetic atom below parallel spins. Most of the moment lies outside the spheres of the atoms that count as magnetic, so these energies aren't couplings between those atoms' spins. The list leaves out the state without moments, which lies at +68. The atoms that count as magnetic here are half of the Y."]}}